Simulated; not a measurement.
{"formula": "Fe2CoGa", "space_group": "F-43m", "property": "an error bar on a formation energy", "method": {"name": "BEEF-vdW's ensemble, starting from the crystal as relaxed in r²SCAN", "program": "VASP 6.6.1", "settings": {"compare": "elements"}, "run_in": "BEEF-vdW", "as_run": ["Energies in BEEF-vdW, by VASP. Each spread is one standard deviation over its ensemble of functionals, with the structures and densities held.", "The crystal was relaxed again in BEEF-vdW, from its ground state's magnetic order, and its volume grew by 2.6%."], "by_quantity": ["formation energy: BEEF-vdW, with its ensemble's spread"], "in_general": "The crystal, its elements and competing phases are relaxed in BEEF-vdW, which has an ensemble of variants (Wellendorff et al., 2012). All variants are GGAs with the same dispersion, so their spread misses shared errors. Of our 124 nonmagnetic compounds, 65% had a measured enthalpy within one spread. BEEF-vdW's formation enthalpies averaged 0.18 eV per atom too shallow for insulators, 0.12 for carbides, nitrides and borides, and about right for intermetallics. VASP gives the energies, their parts, forces and stresses, and ASE makes the ensemble's members from the parts. Our own scripts step the structures to their minima, take differences between phases, and work out the members' spread and shares."}, "notes": ["Energies in BEEF-vdW, by VASP. Each spread is one standard deviation over its ensemble of functionals, with the structures and densities held.", "It wasn't set against any competing phase.", "All the ensemble's functionals are GGAs, so its spread leaves out what a U or exact exchange would do to d or f electrons with moments. Our 124 test compounds had no moments."], "structure": {"cell": {"a": 5.728}, "sites": [["Fe", "4a", 0, 0, 0], ["Fe", "4c", 0.25, 0.25, 0.25], ["Co", "4b", 0.5, 0.5, 0.5], ["Ga", "4d", 0.75, 0.75, 0.75]], "relaxed_in": "r²SCAN", "starting_structure": "a calculated one from the Materials Project"}, "values": {"formation_energy_in_BEEF-vdW_in_eV_per_atom": -0.127, "spread_of_the_formation_energy_over_BEEF-vdW's_ensemble_in_eV_per_atom": 0.063}, "notes_on_the_results": {"notes": ["The crystal was relaxed again in BEEF-vdW, from its ground state's magnetic order, and its volume grew by 2.6%.", "Formation energy: −0.127 eV per atom, with a spread of 0.063, from ferromagnetic bcc Fe (space group Im-3m), ferromagnetic hcp Co (space group P6_3/mmc) and α-Ga (space group Cmce)."], "on_the_method": {"uncertainty_of_the_calculation": {"formation energy": "0.06 eV per atom"}}}, "run_times": {"this_calculation": ["VASP, BEEF-vdW single point (4 atoms, 5×5×5 k-mesh, spin-polarised, light settings): 29 s on 16 vCPUs (Intel Xeon).", "The learned potential PET-OMat, finite-difference Hessian to precondition DFT's relaxation, 2 runs (4 atoms): 7 s each on 4 vCPUs (Intel Xeon).", "VASP, BEEF-vdW relaxation, 2 runs (4 atoms, spin-polarised, 3 steps): 89 s (432 k-points) and 4.2 min (13×13×13 k-mesh) on 16 vCPUs.", "VASP, BEEF-vdW single point with its error ensemble, 4 runs: from 33 s (1 atom, 21×21×21 k-mesh, spin-polarised) to 2.6 min (4 atoms, 1,440 k-points) on 16 vCPUs, summing to 6.5 min.", "Together these used 3.4 vCPU-hours."]}}